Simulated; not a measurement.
{"formula": "LaCoAl5", "space_group": "P4/mmm", "property": "Bader charges", "method": {"name": "r²SCAN, with Bader's analysis of the density", "program": "our DFT code", "known_error": "In our tests on over 100 crystals, our DFT code's and VASP's mean charges of an element differed by 0.01 e in the median, and by about 0.3 e at most, in perchlorates, where our DFT code's match a calculation with all the electrons."}, "notes": ["Sites are numbered by element in the order of the structure's list, and are given only where an element's atoms differ by 0.05 e or more.", "A Bader charge is not an oxidation state: in a salt it's usually smaller, and in an alloy it also counts how the atoms share the space.", "Our own script averages the atoms' charges, and gives any maximum of the density on a bond between two like atoms of a non-metal or metalloid to those atoms.", "Electrons between the atoms, as in an electride, count as an atom's unless the density has a maximum there.", "The remaining notes are on the crystal's structure and ground state.", "r²SCAN puts the magnetic metals Cr, Fe and Co too low in energy beside many of their compounds, so one that has been made can seem unstable, most of all where that element is among its competing phases."], "values": {"mean_charges_e": {"La": 0.89, "Co": -3.45, "Al": 0.51}, "charges_of_unlike_sites_e": {"Al1": -0.42, "Al2": 0.74}, "mean_basin_volumes_Å3": {"La": 21.5, "Co": 29.4, "Al": 15.7}}, "structure": {"cell": {"a": 4.279, "c": 7.056}, "sites": [["La", "1a", 0, 0, 0], ["Co", "1b", 0, 0, 0.5], ["Al", "1c", 0.5, 0.5, 0], ["Al", "4i", 0, 0.5, 0.3187]], "relaxed_in": "r²SCAN", "starting_structure": "a calculated one from the Alexandria database"}, "ground_state": {"method": "r²SCAN", "program": "our DFT code", "energy_above_hull_meV_per_atom": 120, "magnetic_order": "none"}, "run_times": {"this_property": ["Our DFT code, r²SCAN single point with Bader charges (7 atoms, 640 k-points): 16 s on 4 vCPUs (AMD EPYC)."]}}